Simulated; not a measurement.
{"formula": "NaTl2AgI4", "space_group": "P2/m", "property": "relaxed structure and formation energy", "method": {"name": "r²SCAN+rVV10", "program": "our DFT code"}, "notes": ["A learned potential took the relaxation's first steps, and DFT finished it. No distortion of lower symmetry was looked for, except any that an order of spins or orbitals brings, so the crystal may be unstable against one.", "The values with spin–orbit coupling rest on a further run, with no atom moved. All the others leave it out. In our tests on six compounds, our DFT code and VASP differed by 0.01 eV per atom on average in the coupling's effect on the formation energy.", "The hull is built from a list of measured and predicted phases of these elements, in the same method. Most of those were relaxed by a learned potential and then loosely by DFT, which in a few left the potential's cell as it was.", "In our tests the cohesive energies of 22 transition metals missed by 0.4 eV per atom on average, and a compound carries its elements' errors in proportion.", "Without spin–orbit coupling, which lowers free atoms of Tl, Pb, Bi and Po, the cohesive energy is too high.", "A label such as Tl1 counts that element's sites, in the structure's order.", "The formation energy is relative to bcc Na, hcp Tl, fcc Ag and solid I₂.", "Our list of phases has no other structure of this formula, so none was compared.", "r²SCAN+rVV10 puts Cu's and Ag's filled d levels too high, so such a compound's gap is typically 1 to 2 eV too narrow, and can close.", "With spin–orbit coupling a gap in r²SCAN+rVV10 is usually too narrow, so it needn't be nearer the real one than the gap without."], "structure": {"cell": {"a": 7.886, "b": 4.545, "c": 8.344, "beta": 108.41}, "sites": [["Na", "1a", 0, 0, 0], ["Tl", "1f", 0, 0.5, 0.5], ["Tl", "1g", 0.5, 0, 0.5], ["Ag", "1e", 0.5, 0.5, 0], ["I", "2m", 0.2701, 0, 0.7873], ["I", "2n", 0.2461, 0.5, 0.2173]], "relaxed_in": "r²SCAN+rVV10", "before_relaxation": {"source": "a calculated one from the Alexandria database", "space_group": "P2/m", "cell": {"a": 8.091, "b": 4.656, "c": 8.397, "beta": 108.84}, "sites": [["Na", "1a", 0, 0, 0], ["Tl", "1f", 0, 0.5, 0.5], ["Tl", "1g", 0.5, 0, 0.5], ["Ag", "1e", 0.5, 0.5, 0], ["I", "2m", 0.2721, 0, 0.788], ["I", "2n", 0.2464, 0.5, 0.218]]}}, "values": {"formation_energy_eV_per_atom": -0.766, "energy_above_hull_meV_per_atom": 44, "cohesive_energy_eV_per_atom": 2.62, "band_gap_eV": 2.43, "gap_is_direct": false, "least_direct_gap_eV": 2.5, "density_g_per_cm3": 6.13, "volume_Å3_per_atom": 35.47, "magnetic_order": "none", "formation_energy_with_spin_orbit_eV_per_atom": -0.718, "band_gap_with_spin_orbit_eV": 2.15, "least_direct_gap_with_spin_orbit_eV": 2.25, "dimensions_of_bonding": 3, "is_polar": false, "nearest_neighbours_Å": {"Ag–I": 3.09, "Na–I": 3.16, "Tl–I": 3.43}, "neighbours": {"Na": "6 I (4 at 3.16 and 2 at 3.17 Å) [NaI₆ octahedron, angles 86 to 94°]", "Tl1": "6 I at 3.50 Å [TlI₆ octahedron, angles 81 to 99°]", "Tl2": "6 I at 3.43 Å [TlI₆ octahedron, angles 81 to 99°]", "Ag": "6 I (4 at 3.09 and 2 at 3.10 Å) [AgI₆ octahedron, angles 85 to 95°]", "I1": "2 Ag at 3.09 Å, 1 Na at 3.17 Å and 3 Tl (1 at 3.43 and 2 at 3.50 Å)", "I2": "1 Ag at 3.10 Å, 2 Na at 3.16 Å and 3 Tl (2 at 3.43 and 1 at 3.50 Å)"}, "lowest_mixture_of_other_formulas": [{"formula": "Tl2AgI3", "space_group": "R-3", "share_of_atoms": 0.75, "formation_energy_eV_per_atom": -0.59, "structure_is_from": "the Materials Project"}, {"formula": "NaI", "space_group": "Fm-3m", "share_of_atoms": 0.25, "formation_energy_eV_per_atom": -1.472, "structure_is_from": "the Materials Project"}], "energy_above_that_mixture_meV_per_atom": 44}, "notes_on_the_results": {"notes": ["Through its 6 I, Na shares edges with 2 Na, 6 Tl and 4 Ag, and corners with 6 Tl. Through its 6 I, Tl1 shares edges with 4 Na, 6 Tl and 2 Ag, and corners with 6 Ag. Through its 6 I, Tl2 shares edges with 2 Na, 6 Tl and 4 Ag, and corners with 6 Na. Through its 6 I, Ag shares edges with 4 Na, 6 Tl and 2 Ag, and corners with 6 Tl.", "No moments survive from a start with parallel spins.", "The band gap is indirect, from a point near k = (0.06, 0.09, 0.47) to the zone-boundary point k = (0.5, 0.5, −0.5). The least direct gap lies at the zone-boundary point k = (0, 0, 0.5). Here k is in the reciprocal axes of the conventional cell."], "on_the_method": {"known_error": "On compounds with a large volume per atom in our tests, it missed measured formation enthalpies by 0.06 eV per atom and volumes by 1.7% on average. Its competing phases and elements may have used any of our builds. Put on one zero, their energies agreed within 0.13 meV per atom in nine of ten, but about one magnetic run in fifty ended in another state."}}, "run_times": {"relaxation_and_ground_state": ["The learned potential PET-MAD, first guess at the structure, which DFT may not use (8 atoms): 13 s on 4 vCPUs (AMD EPYC).", "Our DFT code, r²SCAN+rVV10 single point, 2 runs (8 atoms, 32 k-points): 11 s and 18 s (spin-polarised) on 4 vCPUs (Intel Xeon).", "Our DFT code, r²SCAN+rVV10 relaxation (8 atoms, 32 k-points, 6 steps): 38 s on 4 vCPUs (Intel Xeon).", "Our DFT code, r²SCAN+rVV10 relaxation (8 atoms, 140 k-points, 3 steps): 14 s on 16 vCPUs (Intel Xeon).", "Our DFT code, r²SCAN+rVV10 single point with band energies (8 atoms, 32 k-points, bands at 96 k-points): 11 s on 16 vCPUs (Intel Xeon).", "Our DFT code, r²SCAN+rVV10 single point with band energies, 3 runs (8 atoms, 32 k-points): from 14 s (bands at 16 k-points) to 25 s (bands at 41 k-points) on 4 vCPUs (Intel Xeon), summing to 54 s.", "Our DFT code, r²SCAN+rVV10+SOC single point with band energies, 2 runs (8 atoms, 32 k-points): 9 s (bands at 11 k-points) and 13 s (with a search for the band edges over many further k-points) on 16 vCPUs (Intel Xeon).", "Together these used 21 vCPU-minutes."]}}